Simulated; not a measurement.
{"formula": "BaY2Si2S8", "space_group": "Cc", "property": "electric field gradients and quadrupole couplings", "method": {"name": "r²SCAN", "program": "dft", "known_error": "In our tests on 74 crystals, 83 quadrupole couplings of various elements lay typically 10% from the measured ones, and within 25% four times in five, though small ones can be far off."}, "notes": ["The gradients are for atoms at rest. Vzz is the tensor's principal value of largest size. A coupling is the size of eQVzz/h, for the isotope's tabulated quadrupole moment Q (Stone, IAEA, INDC(NDS)-0833, 2021). A site's number counts its element's sites in the structure's order.", "The remaining notes are on the crystal's structure and ground state.", "The gap in r²SCAN is typically 20 to 30% too narrow, by our tests."], "caution": "Some of these results are doubtful; see the notes after them.", "values": {"sites": {"Ba": {"Vzz_1e21_V_per_m2": 5.78, "asymmetry": 0.49, "isotope": "137Ba", "quadrupole_coupling_size_MHz": 33.0, "highest_NQR_line_MHz": 17.1}, "Y1": {"Vzz_1e21_V_per_m2": -5.09, "asymmetry": 0.93}, "Y2": {"Vzz_1e21_V_per_m2": -7.34, "asymmetry": 0.41}, "Si1": {"Vzz_1e21_V_per_m2": -2.04, "asymmetry": 0.52}, "Si2": {"Vzz_1e21_V_per_m2": 1.12, "asymmetry": 0.56}, "S1": {"Vzz_1e21_V_per_m2": 8.17, "asymmetry": 0.56, "Vzz_axis": "towards a neighbouring Si", "isotope": "33S", "quadrupole_coupling_size_MHz": 13.7, "highest_NQR_line_MHz": 7.21}, "S2": {"Vzz_1e21_V_per_m2": 9.31, "asymmetry": 0.18, "Vzz_axis": "towards a neighbouring Si", "isotope": "33S", "quadrupole_coupling_size_MHz": 15.6, "highest_NQR_line_MHz": 7.85}, "S3": {"Vzz_1e21_V_per_m2": 9.62, "asymmetry": 0.53, "Vzz_axis": "towards a neighbouring Si", "isotope": "33S", "quadrupole_coupling_size_MHz": 16.1, "highest_NQR_line_MHz": 8.44}, "S4": {"Vzz_1e21_V_per_m2": 8.62, "asymmetry": 0.25, "Vzz_axis": "towards a neighbouring Si", "isotope": "33S", "quadrupole_coupling_size_MHz": 14.5, "highest_NQR_line_MHz": 7.3}, "S5": {"Vzz_1e21_V_per_m2": 9.88, "asymmetry": 0.6, "Vzz_axis": "towards a neighbouring Si", "isotope": "33S", "quadrupole_coupling_size_MHz": 16.6, "highest_NQR_line_MHz": 8.78}, "S6": {"Vzz_1e21_V_per_m2": 9.85, "asymmetry": 0.24, "Vzz_axis": "towards a neighbouring Si", "isotope": "33S", "quadrupole_coupling_size_MHz": 16.5, "highest_NQR_line_MHz": 8.34}, "S7": {"Vzz_1e21_V_per_m2": 9.35, "asymmetry": 0.67, "Vzz_axis": "towards a neighbouring Si", "isotope": "33S", "quadrupole_coupling_size_MHz": 15.7, "highest_NQR_line_MHz": 8.4}, "S8": {"Vzz_1e21_V_per_m2": 7.83, "asymmetry": 0.56, "Vzz_axis": "towards a neighbouring Si", "isotope": "33S", "quadrupole_coupling_size_MHz": 13.1, "highest_NQR_line_MHz": 6.9}}}, "structure": {"cell": {"a": 15.28, "b": 9.248, "c": 10.236, "beta": 120.89}, "sites": [["Ba", "4a", 0, 0.0611, 0], ["Y", "4a", 0.1656, 0.4027, 0.4944], ["Y", "4a", 0.321, 0.0757, 0.0079], ["Si", "4a", 0.24, 0.2702, 0.2274], ["Si", "4a", 0.4, 0.2215, 0.7646], ["S", "4a", 0.1629, 0.2649, 0.9842], ["S", "4a", 0.1791, 0.1464, 0.342], ["S", "4a", 0.2259, 0.4844, 0.2871], ["S", "4a", 0.2505, 0.1486, 0.6996], ["S", "4a", 0.3812, 0.4279, 0.6666], ["S", "4a", 0.3836, 0.1833, 0.2945], ["S", "4a", 0.483, 0.0939, 0.6949], ["S", "4a", 0.4879, 0.2147, 0.0075]], "relaxed_in": "r²SCAN", "starting_structure": "a guess, made by putting other elements into another crystal's structure, and relaxing or resizing it with learned potentials"}, "ground_state": {"method": "r²SCAN", "program": "dft", "energy_above_hull_meV_per_atom": 10, "magnetic_order": "none"}, "notes_on_the_results": {"notes": ["By Löwdin's projections, S3's p orbital along the axis of Vzz holds 1.38 electrons, and the two across it 1.67 each on average; S5's p orbital along the axis of Vzz holds 1.38 electrons, and the two across it 1.67 each on average; S6's p orbital along the axis of Vzz holds 1.37 electrons, and the two across it 1.67 each on average. These counts move charge from anions to cations, so they compare only between sites with like neighbours, and to about 0.03 electron. In our tests such counts followed large changes of a gradient, but not always those of about 10%.", "Where the asymmetry is near 1, Vzz's sign and axis say little."]}, "run_times": {"this_property": ["r²SCAN single point with electric field gradients (26 atoms, 64 k-points): 14 s on 16 vCPUs (AMD EPYC).", "r²SCAN single point (26 atoms, 64 k-points): 24 s on 16 vCPUs (AMD EPYC).", "Together these used 10 vCPU-minutes."]}}